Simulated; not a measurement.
{"formula": "C13H14FNO2S2Si", "space_group": "P-1", "property": "refractive index and optical absorption", "method": {"name": "r²SCAN+rVV10 by independent particles, moved to HSE06's gap, without excitons, local fields, phonons or spin–orbit coupling", "program": "dft", "known_error": "In our tests on three crystals of molecules or rare-gas atoms the refractive index was 6 to 9% too high, partly because their relaxed cells are denser than the measured ones."}, "notes": ["Local fields, which are strong in a molecule or a molecular ion, would lower the index most along its bonds, and can halve the birefringence, though they hardly changed a carbonate's.", "The onsets rest on HSE06's gap, which is too narrow in such crystals, and leave out excitons, which lower a real edge and so take back much of that error, or reverse it. In our two tests, that gap lay 0.3 and 0.4 eV above the measured edge of absorption.", "Coordinates of k are in the reciprocal axes of the conventional cell.", "The remaining notes are on the crystal's structure and ground state.", "In a crystal of molecules, the gap in r²SCAN+rVV10 was typically 35 to 45% narrower than by G₀W₀ in our tests."], "structure": {"cell": {"a": 6.926, "b": 8.569, "c": 13.303, "alpha": 74.7, "beta": 75.69, "gamma": 87.06}, "sites": [["N", "2i", 0.1007, 0.3421, 0.1549], ["H", "2i", 0.0831, 0.8082, 0.1148], ["H", "2i", 0.0759, 0.1471, 0.6806], ["H", "2i", 0.1113, 0.9473, 0.7525], ["H", "2i", 0.1775, 0.2212, 0.9791], ["H", "2i", 0.1871, 0.3232, 0.4853], ["H", "2i", 0.1669, -0.0012, 0.6108], ["H", "2i", 0.3357, 0.6725, 0.4271], ["H", "2i", 0.3877, 0.8703, 0.1925], ["H", "2i", 0.3864, 0.2355, 0.8201], ["H", "2i", 0.4296, 0.7302, 0.0489], ["H", "2i", 0.3849, 0.0217, 0.8742], ["H", "2i", 0.4137, 0.3852, 0.5797], ["H", "2i", 0.4644, 0.7283, 0.5116], ["H", "2i", 0.4695, 0.3701, 0.1141], ["Si", "2i", 0.4317, 0.0997, 0.6756], ["C", "2i", 0.0032, 0.3989, 0.2337], ["C", "2i", 0.0284, 0.6838, 0.9026], ["C", "2i", 0.0245, 0.2547, 0.0069], ["C", "2i", 0.1215, 0.7614, 0.0442], ["C", "2i", 0.1432, 0.2751, 0.4254], ["C", "2i", 0.1729, 0.0423, 0.6801], ["C", "2i", 0.2295, 0.6431, 0.8641], ["C", "2i", 0.2818, 0.1621, 0.3864], ["C", "2i", 0.3193, 0.7179, 0.0062], ["C", "2i", 0.3768, 0.6599, 0.9156], ["C", "2i", 0.3994, 0.0631, 0.3581], ["C", "2i", 0.4552, 0.1223, 0.8077], ["C", "2i", 0.4803, 0.7114, 0.4314], ["O", "2i", 0.0186, 0.4384, 0.6268], ["O", "2i", 0.3198, 0.5182, 0.2633], ["S", "2i", 0.1213, 0.4604, 0.3205], ["S", "2i", 0.2508, 0.5734, 0.7513], ["F", "2i", 0.0471, 0.7896, 0.5317]], "relaxed_in": "r²SCAN+rVV10", "starting_structure": "a measured one from the Crystallography Open Database"}, "values": {"refractive_index_at_long_wavelengths": 1.78, "electronic_permittivity": 3.16, "refractive_index_at_589_nm": 1.83, "refractive_index_at_589_nm_by_polarisation": {"at 42° from b": 1.6, "at 14° from a": 1.89, "at 34° from c": 1.98}, "birefringence_at_long_wavelengths": 0.318, "birefringence_at_589_nm": 0.372, "abbe_number": 18, "onset_of_direct_absorption_at_1_per_μm_eV": 3.93, "onset_above_band_gap_eV": 0.1, "onset_of_direct_absorption_at_10_per_μm_eV": 3.98, "direct_absorption_at_589_nm_per_μm": 0, "efficiency_of_an_ideal_solar_cell_0.5_μm_thick_by_direct_absorption_percent": 0.1}, "ground_state": {"method": "r²SCAN+rVV10", "program": "dft", "energy_above_hull_meV_per_atom": 390, "magnetic_order": "none"}, "notes_on_the_results": {"notes": ["Every transition is moved up by 0.70 eV, which makes the least direct gap 3.83 eV, as in HSE06. That is also its band gap.", "The transition across r²SCAN+rVV10's least direct gap, at the zone-boundary point k = (0, 0, 0.5), is forbidden or nearly so: its Kane energy 2|p|²/m is under 0.01 eV. The first transition at that point whose mean Kane energy is 1 eV or more lies 0.44 eV higher.", "Some polarisation reaches 1 per μm at 3.87 eV, and at 4.51 eV all of them do, a spread of 0.64 eV. The first polarisation lies at 43° from a and the last at 55° from c, 51° apart.", "Up to 11 eV, the mean ε₂, smoothed by 0.1 eV, has peaks of 2.7 at 4.2 eV, 2.8 at 4.6 eV, 4.2 at 6.3 eV and 2.8 at 10.5 eV."]}, "run_times": {"this_property": ["HSE06 single point with band energies (68 atoms, 12 k-points, bands at 6 k-points): 48 s on 32 vCPUs (Intel Xeon).", "r²SCAN+rVV10 single point with independent-particle optics (68 atoms, 24 k-points, 279 bands, k·p interpolation between the k-points): 91 s on 16 vCPUs (Intel Xeon).", "r²SCAN+rVV10 single point with independent-particle optics (68 atoms, 24 k-points, 1 k-point for the optics, 98 empty bands): 86 s on 16 vCPUs (Intel Xeon).", "Together these used 73 vCPU-minutes."]}}